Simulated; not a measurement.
{"material": "Pm-3n Nb₃Ge(111) on Fm-3m Rh(111)", "family": "joints between two conductors", "design": {"substrate": "Rh", "film": "Nb3Ge", "fit": 1}, "method": "One abrupt interface between two stoichiometric slabs in vacuum, at 0 K, with the film strained to the substrate. Indices are on the axes of each space group's standard setting. Each crystal was relaxed beforehand in r²SCAN+rVV10 in VASP. The learned potential PET-MAD ranked its faces and endings, and with D3 chose the arrangement, and but for magnetic metals and some other magnets set the film's thinning and inner displacements and each slab's far face, which DFT holds as they are. r²SCAN+rVV10 in our DFT code (PAW, 480 eV, dipole correction) relaxed up to 6 Å on each side of the interface, and the same atoms of each slab alone, for up to three pairs of endings. The values are those of the pair with the highest work of separation less the cost of its two cuts, which is the potential's less what the bare slabs gain in DFT.", "check_against_measurements": {"summary": "The works were compared with published values for 30 pairs. The 6 pairs of solid elements, whose values rest on estimated surface energies, were 0.27 J/m² off (root mean square), but the 24 of a metal on a carbide, nitride or boride, mostly measured as liquid drops and then raised by 28% (the median by which the solid metals' calculated surface energies exceed their liquids' measured surface tensions), were 1.3 J/m² too high on average, and their differences hardly beat predicting none (1.15 against 1.26 J/m²). The work functions of 41 faces, nearly all of elements, were 0.31 eV off, and 0.11 eV too low on average. Works between other compounds, and the distance, are unchecked. About a fifth of the library was added after this comparison: most of its magnets, ordered alloys and semimetals, every crystal of over 24 atoms, and those with Pr, Nd or a noble gas.", "properties": {"work of separation": {"bar": "missed, with an error in a change of 1.18 J/m², against a bar of 0.45 and 1.44 for predicting no change", "least_change_taken_as_resolved": "1.45 J/m²"}, "contact potential": {"bar": "missed, with an error in a change of 0.41 eV, against a bar of 0.30 and 0.82 for predicting no change", "least_change_taken_as_resolved": "0.45 eV"}}}, "warnings": ["Nothing tests how far the two crystals would react in time, or whether this interface could be grown. Other faces, endings or oxygen contents can give very different values."], "caution": "Some of these results are doubtful; see the notes after them.", "substrate": {"formula": "Rh", "space_group": "Fm-3m", "lattice_lengths_A": [3.795, 3.795, 3.795], "face": "(111)", "cells_in_the_ending": 1, "outer_planes_before_relaxing": "Rh, Rh at 2.2 Å", "bare_work_function_eV": 5.22}, "film": {"formula": "Nb3Ge", "space_group": "Pm-3n", "lattice_lengths_A": [5.134, 5.134, 5.134], "face": "(111)", "cells_in_the_ending": 1, "outer_planes_before_relaxing": "Nb₃, Ge at 0.7 Å, Nb₃ at 1.5 Å, Ge at 2.2 Å", "on_the_relaxed_bare_face": "each element's outermost atom lies at a depth of 0.0 Å for Nb and 0.7 Å for Ge", "note": "The lattice lengths are the unstrained crystal's, and the bare levels the strained film's.", "bare_work_function_eV": 3.66}, "fit": "1 cell of Nb₃Ge(111) on 7 of Rh(111), with [1-10] along [2-31], in 43.6 Å² and 74 atoms; the film is strained by −2.2% and −2.2% in the plane and +1.9% along its normal", "values": {"work_of_separation_J_per_m2": 4.68, "shortest_distance_across_A": 2.47, "contact_potential_eV": -1.56}, "standard_errors": {"work_of_separation_J_per_m2": 0.04, "contact_potential_eV": 0.13}, "definitions": {"work_of_separation_J_per_m2": "The energy to part the interface into two relaxed slabs, with the film still strained.", "shortest_distance_across_A": "The shortest distance between an atom of the substrate and one of the film.", "contact_potential_eV": "The film's work function less the substrate's, on the bare faces that join.", "standard_errors": "Rough allowances for tied endings, a field in a slab, charge in r²SCAN's bands or a semimetal's gap on the k-mesh. They aren't statistical, and leave out the method's own error."}, "search": ["the learned potential PET-MAD, with D3's dispersion, relaxed 64 placings of 2 pairs of endings, and has a work of separation of 5.09 J/m² for this one", "Nb₃Ge ends, before relaxing and in one cell of its face, in Nb₃, Ge at 0.7 Å, Nb₃ at 1.5 Å, Ge at 2.2 Å"], "other_endings": ["in the same DFT with Nb₃Ge ending in Ge, Nb₃ at 0.7 Å, Ge at 1.5 Å, Nb₃ at 2.2 Å, which ranks 0.10 J/m² behind: contact potential −1.31 eV and work of separation 4.60 J/m², with a bare work function of 3.91 eV for Nb₃Ge and Ge–Rh nearest across (its joined cell's furthest atom, of Nb, moved 0.30 Å)", "another pair of endings ties with the first, in this ranking or in the potential's alone, so its values could have come first"], "bonding": "shortest distance across 2.47 Å (Nb–Rh, the film's atom first); contacts within 1.17 times their covalent radii and 0.7 Å of both atoms' shortest: Nb–Rh 34.4 per nm² at 2.47–3.01 Å", "structure": {"cell_A": [[-1.342, 6.971, 0.0], [-5.366, -4.647, 0.0], [0.0, 0.0, 38.4]], "symbols": "Rh Rh Rh Rh Rh Rh Rh Rh Rh Rh Rh Rh Rh Rh Rh Rh Rh Rh Rh Rh Rh Rh Rh Rh Rh Rh Rh Rh Rh Rh Rh Rh Rh Rh Rh Rh Rh Rh Rh Rh Rh Rh Ge Nb Nb Nb Ge Nb Nb Nb Ge Nb Nb Nb Ge Nb Nb Nb Ge Nb Nb Nb Ge Nb Nb Nb Ge Nb Nb Nb Ge Nb Nb Nb", "substrate_atoms": 42, "positions_from_the_learned_potential_A": [[-2.68, -1.55, 7.28], [-4.02, -0.78, 9.42], [-4.02, -2.32, 11.59], [-2.68, -1.54, 13.77], [-4.0, -0.78, 15.97], [-3.99, -2.42, 18.1], [-4.02, 0.77, 7.28], [-5.37, 1.55, 9.42], [-5.36, 0.0, 11.59], [-4.02, 0.78, 13.81], [-5.37, 1.55, 15.97], [-5.43, -0.01, 18.16], [-1.34, 0.77, 7.28], [-2.68, 1.55, 9.42], [-2.68, 0.0, 11.59], [-1.34, 0.78, 13.78], [-2.68, 1.57, 15.97], [-2.63, -0.05, 18.17], [-2.68, 3.1, 7.28], [-4.02, 3.87, 9.42], [-4.02, 2.33, 11.59], [-2.68, 3.1, 13.77], [-3.99, 3.89, 15.94], [-4.0, 2.39, 18.17], [-5.36, 3.1, 7.28], [-5.37, -3.1, 9.42], [-6.7, 2.33, 11.59], [-5.36, 3.1, 13.78], [-5.36, -3.1, 15.9], [-0.09, 0.03, 18.1], [-5.36, -1.55, 7.28], [-1.34, 3.87, 9.42], [-1.34, 2.33, 11.59], [-5.36, -1.54, 13.78], [-1.36, 3.89, 15.94], [-1.27, 2.4, 18.1], [-1.34, 5.42, 7.28], [-1.34, -0.78, 9.42], [-2.68, 4.65, 11.59], [-1.33, 5.42, 13.77], [-1.33, -0.8, 15.94], [-2.67, 4.65, 19.42], [-4.03, 0.77, 31.12], [-1.04, 3.91, 30.53], [-4.13, 3.58, 30.53], [-1.52, -0.55, 30.53], [-5.36, -3.11, 29.64], [-5.73, 1.3, 29.1], [-2.7, 1.98, 29.1], [-3.62, -0.98, 29.1], [-2.68, 4.64, 28.3], [-5.01, 3.27, 27.57], [-1.36, 0.37, 27.57], [-5.69, -1.34, 27.57], [-4.02, 0.76, 26.82], [-3.0, -1.74, 26.06], [-1.33, 5.79, 26.06], [-2.35, 2.9, 26.06], [-5.36, -3.11, 25.32], [-2.34, 0.17, 24.56], [-5.36, -0.39, 24.56], [-4.34, 2.51, 24.56], [-2.68, 4.64, 23.82], [-1.68, 2.16, 23.08], [-3.98, -1.95, 23.08], [-6.39, 2.09, 23.08], [-4.02, 0.77, 22.34], [-1.02, 4.08, 21.51], [-3.98, 3.48, 21.51], [-1.68, -0.62, 21.51], [-5.36, -3.11, 21.05], [-5.59, 1.55, 20.13], [-2.54, 1.73, 20.13], [-3.91, -0.99, 20.13]], "relaxed_positions_A": [[-2.68, -1.55, 7.28], [-4.02, -0.78, 9.42], [-4.02, -2.32, 11.59], [-2.67, -1.54, 13.77], [-4.01, -0.77, 15.96], [-3.98, -2.43, 18.13], [-4.02, 0.77, 7.28], [-5.37, 1.55, 9.42], [-5.36, 0.0, 11.59], [-4.02, 0.78, 13.8], [-5.36, 1.55, 15.96], [-5.42, -0.0, 18.15], [-1.34, 0.77, 7.28], [-2.68, 1.55, 9.42], [-2.68, 0.0, 11.59], [-1.33, 0.78, 13.78], [-2.68, 1.56, 15.96], [-2.64, -0.06, 18.15], [-2.68, 3.1, 7.28], [-4.02, 3.87, 9.42], [-4.02, 2.33, 11.59], [-2.68, 3.1, 13.78], [-3.99, 3.89, 15.95], [-3.98, 2.38, 18.15], [-5.36, 3.1, 7.28], [-5.37, -3.1, 9.42], [-6.7, 2.33, 11.59], [-5.35, 3.1, 13.78], [-5.36, -3.1, 15.92], [-0.09, 0.02, 18.13], [-5.36, -1.55, 7.28], [-1.34, 3.87, 9.42], [-1.34, 2.33, 11.59], [-5.36, -1.54, 13.78], [-1.36, 3.89, 15.96], [-1.26, 2.4, 18.13], [-1.34, 5.42, 7.28], [-1.34, -0.78, 9.42], [-2.68, 4.65, 11.59], [-1.33, 5.42, 13.77], [-1.33, -0.8, 15.95], [-2.67, 4.65, 19.5], [-4.03, 0.77, 31.23], [-1.04, 3.92, 30.64], [-4.13, 3.59, 30.64], [-1.52, -0.55, 30.64], [-5.36, -3.1, 29.75], [-5.73, 1.3, 29.21], [-2.7, 1.99, 29.21], [-3.62, -0.98, 29.21], [-2.67, 4.64, 28.41], [-5.01, 3.27, 27.68], [-1.36, 0.38, 27.68], [-5.69, -1.34, 27.68], [-4.01, 0.77, 26.93], [-3.0, -1.74, 26.17], [-1.33, 5.79, 26.17], [-2.35, 2.9, 26.17], [-5.36, -3.1, 25.44], [-2.32, 0.18, 24.66], [-5.37, -0.41, 24.66], [-4.36, 2.52, 24.65], [-2.67, 4.64, 23.95], [-1.71, 2.16, 23.15], [-3.96, -1.93, 23.15], [-6.37, 2.07, 23.15], [-4.02, 0.77, 22.41], [-1.01, 4.11, 21.61], [-3.96, 3.46, 21.6], [-1.71, -0.63, 21.61], [-5.36, -3.1, 21.16], [-5.58, 1.58, 20.15], [-2.53, 1.71, 20.14], [-3.94, -0.99, 20.15]], "largest_force_eV_per_A": 0.049}, "notes_on_the_results": {"warnings": ["The joined cell has rearranged, moving an atom of Rh in Rh by 1.3 Å, and another search could end elsewhere."]}, "run_times": ["structure search with the learned potential PET-MAD and D3 (74 atoms): 205 s on 16 vCPUs (AMD EPYC).", "r²SCAN+rVV10 relaxation of a slab in our DFT code, 5 runs (32 to 74 atoms): 31 to 396 s each on 16 vCPUs (AMD EPYC).", "r²SCAN+rVV10 single point of a slab in our DFT code, 5 runs (32 to 74 atoms): 35 to 187 s each on 16 vCPUs (AMD EPYC)."]}